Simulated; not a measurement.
{"formula": "Mg4InGa", "space_group": "P4/mmm", "property": "Bader charges", "method": {"name": "r²SCAN, with Bader's analysis of the density", "program": "our DFT code", "known_error": "In our tests on over 100 crystals, our DFT code's and VASP's mean charges of an element differed by 0.01 e in the median, and by about 0.3 e at most, in perchlorates, where our DFT code's match a calculation with all the electrons."}, "notes": ["A Bader charge is not an oxidation state: in a salt it's usually smaller, and in an alloy it also counts how the atoms share the space.", "Our own script averages the atoms' charges, and gives any maximum of the density on a bond between two like atoms of a non-metal or metalloid to those atoms.", "Electrons between the atoms, as in an electride, count as an atom's unless the density has a maximum there."], "structure": {"cell": {"a": 4.62, "c": 6.791}, "sites": [["Mg", "4i", 0, 0.5, 0.269], ["In", "1a", 0, 0, 0], ["Ga", "1d", 0.5, 0.5, 0.5]], "relaxed_in": "r²SCAN", "starting_structure": "a calculated one from the Alexandria database"}, "values": {"mean_charges_e": {"Mg": 1.42, "In": -2.62, "Ga": -3.05}, "mean_basin_volumes_Å3": {"Mg": 9.0, "In": 56.8, "Ga": 52.1}}, "ground_state": {"method": "r²SCAN", "program": "our DFT code", "energy_above_hull_meV_per_atom": 61, "magnetic_order": "none"}, "run_times": {"this_property": ["Our DFT code, r²SCAN single point with Bader charges (6 atoms, 640 k-points): 17 s on 4 vCPUs (Intel Xeon)."]}}